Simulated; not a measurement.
{"formula": "K3Na3CdCl8", "space_group": "R-3m", "property": "spin–orbit splittings at the band edges", "method": {"name": "r²SCAN with spin–orbit coupling", "program": "dft", "known_error": "In our tests on 11 semiconductors with no atom heavier than tellurium, r²SCAN's split-off energies were typically 5% under the measured ones (in Carrier and Wei, arXiv:cond-mat/0403409), while its gaps are usually too narrow, and its spin splittings have had only one test against measurement (Sakano et al., arXiv:1205.3005)."}, "notes": ["The bands, and so the gap, were made self-consistent with spin–orbit coupling, with no atom moved.", "The crystal has an inversion, which with time reversal keeps every level twofold, so no band's spins are split.", "Coordinates of k are in the reciprocal axes of the conventional cell.", "The remaining notes are on the crystal's structure and ground state.", "The gap of a halide in r²SCAN+rVV10 is typically 25 to 35% too narrow, by our tests."], "structure": {"cell": {"a": 8.097, "c": 21.25}, "sites": [["K", "9d", 0.5, 0, 0.5], ["Na", "9e", 0.5, 0, 0], ["Cd", "3a", 0, 0, 0], ["Cl", "6c", 0, 0, 0.26], ["Cl", "18h", 0.1576, 0.8424, 0.0694]], "relaxed_in": "r²SCAN+rVV10", "starting_structure": "a calculated one from the Alexandria database"}, "values": {"r²SCAN_gap_without_the_coupling_eV": 4.83, "r²SCAN_gap_with_the_coupling_eV": 4.83, "valence_top_at": "zone-boundary point k = (0, 0.5, 1)", "conduction_bottom_at": "Γ", "valence_spin_splitting_meV": 0, "valence_spin_splitting_coefficient_α_eV_Å": 0, "conduction_spin_splitting_meV": 0, "conduction_spin_splitting_coefficient_α_eV_Å": 0}, "ground_state": {"method": "r²SCAN+rVV10", "program": "dft", "energy_above_hull_meV_per_atom": 26, "magnetic_order": "none"}, "notes_on_the_results": {"notes": ["Without the coupling, neither edge is a threefold level that lies clear of the other bands, so no split-off energy is given."]}, "run_times": {"this_property": ["r²SCAN single point, 2 runs (15 atoms): 9 s (3×3×3 k-mesh) and 15 s (100 k-points) on 4 vCPUs (Intel Xeon).", "r²SCAN single point with band energies (15 atoms, 3×3×3 k-mesh, bands at 36 k-points): 6 s on 16 vCPUs (Intel Xeon).", "r²SCAN single point with band energies (15 atoms, 3×3×3 k-mesh, bands at 19 k-points): 20 s on 4 vCPUs (Intel Xeon).", "r²SCAN+SOC single point with band energies (15 atoms, 3×3×3 k-mesh, with a search for the band edges over many further k-points): 8 s on 16 vCPUs (Intel Xeon).", "Together these used 6.7 vCPU-minutes."]}}